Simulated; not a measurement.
{"formula": "BeAl6O10", "space_group": "P2_1/c", "property": "relaxed structure and ground state", "method": {"name": "B3LYP", "program": "dft", "in_general": "The crystal is relaxed with density functional theory in a plane-wave PAW code, using B3LYP, a hybrid functional that was fitted to molecules, with a fifth of exact exchange, with spin. DFT starts from a learned potential's guess (PET-MAD or PET-OMat) where that lies near the starting structure, and from the starting structure too where the guess goes far. A few collinear magnetic orders are tried wherever a moment survives, and the relaxation keeps the starting symmetry unless such an order lowers it. All this is at 0 K, for perfectly ordered crystals, without zero-point energy, spin–orbit coupling, a Hubbard U or long-range dispersion forces. Here r²SCAN relaxes each crystal first and searches its magnetic orders. B3LYP then relaxes it again on a coarser k-mesh, and its energy is corrected to the usual mesh by the change that r²SCAN shows between the two. In HSE06, where we tested it, that leaves an error of about 2 meV per atom in an insulator, and up to 20 in a metal. Where both functionals give a crystal no moments and a gap of over 0.15 eV, and r²SCAN shows that the coarser mesh displaces its structure, that is corrected in the same way."}, "values": {"volume_Å3_per_atom": 8.79, "density_g_per_cm3": 3.68, "formation_energy_eV_per_atom": -3.35, "band_gap_eV": 7.75, "least_direct_gap_eV": 7.75, "magnetic_order": "none"}, "structure": {"cell": {"a": 8.964, "b": 13.891, "c": 9.598, "beta": 90.02}, "sites": [["Be", "4e", 0.1566, 0.1445, 0.1252], ["Be", "4e", 0.3434, 0.6458, 0.3718], ["Al", "4e", 0.0595, 0.1499, 0.4583], ["Al", "4e", 0.1221, 0.6404, 0.5452], ["Al", "4e", 0.1283, 0.5413, 0.2796], ["Al", "4e", 0.129, 0.7486, 0.295], ["Al", "4e", 0.1409, 0.5416, 0.8075], ["Al", "4e", 0.1462, 0.1556, 0.79], ["Al", "4e", 0.3527, 0.6553, 0.039], ["Al", "4e", 0.365, 0.0391, 0.0296], ["Al", "4e", 0.3658, 0.0425, 0.5588], ["Al", "4e", 0.3713, 0.2484, 0.0462], ["Al", "4e", 0.3778, 0.1405, 0.2951], ["Al", "4e", 0.4427, 0.6491, 0.7048], ["O", "4e", 0.0004, 0.0595, 0.8505], ["O", "4e", 0.0037, 0.743, 0.6319], ["O", "4e", 0.0095, 0.0506, 0.3616], ["O", "4e", 0.0088, 0.6557, 0.8705], ["O", "4e", 0.0184, 0.6465, 0.3775], ["O", "4e", 0.2412, 0.6488, 0.7108], ["O", "4e", 0.2438, 0.0553, 0.7091], ["O", "4e", 0.2461, 0.1497, 0.9711], ["O", "4e", 0.2446, 0.2377, 0.2052], ["O", "4e", 0.2482, 0.5563, 0.4467], ["O", "4e", 0.2497, 0.0542, 0.1993], ["O", "4e", 0.2521, 0.6513, 0.2188], ["O", "4e", 0.2547, 0.7384, 0.454], ["O", "4e", 0.2592, 0.552, 0.9607], ["O", "4e", 0.2608, 0.1502, 0.4608], ["O", "4e", 0.4817, 0.1491, 0.1296], ["O", "4e", 0.4915, 0.1531, 0.6218], ["O", "4e", 0.4927, 0.5504, 0.607], ["O", "4e", 0.4965, 0.2433, 0.384], ["O", "4e", 0.4968, 0.5598, 0.1039]], "relaxed_in": "B3LYP", "starting_structure": "a measured one from the Crystallography Open Database", "before_relaxation": {"space_group": "P2_1/c", "cell": {"a": 8.924, "b": 13.812, "c": 9.548, "beta": 90.03}, "sites": [["Be", "4e", 0.1557, 0.1441, 0.1254], ["Be", "4e", 0.3444, 0.645, 0.3722], ["Al", "4e", 0.0586, 0.1494, 0.4588], ["Al", "4e", 0.1229, 0.6407, 0.5451], ["Al", "4e", 0.1289, 0.5412, 0.2797], ["Al", "4e", 0.1301, 0.7484, 0.2944], ["Al", "4e", 0.1405, 0.542, 0.8074], ["Al", "4e", 0.1456, 0.1559, 0.7904], ["Al", "4e", 0.3535, 0.6554, 0.0389], ["Al", "4e", 0.3653, 0.0397, 0.0301], ["Al", "4e", 0.3657, 0.0426, 0.5586], ["Al", "4e", 0.3702, 0.2484, 0.0456], ["Al", "4e", 0.3768, 0.1405, 0.2951], ["Al", "4e", 0.4433, 0.6489, 0.7055], ["O", "4e", 0.0005, 0.059, 0.852], ["O", "4e", 0.0046, 0.7432, 0.6312], ["O", "4e", 0.008, 0.0497, 0.3624], ["O", "4e", 0.0087, 0.6556, 0.8692], ["O", "4e", 0.02, 0.6464, 0.3767], ["O", "4e", 0.2416, 0.6487, 0.7108], ["O", "4e", 0.245, 0.0557, 0.7097], ["O", "4e", 0.2454, 0.1501, 0.9704], ["O", "4e", 0.2447, 0.2379, 0.206], ["O", "4e", 0.2482, 0.5555, 0.4472], ["O", "4e", 0.2492, 0.0535, 0.1999], ["O", "4e", 0.2531, 0.651, 0.2179], ["O", "4e", 0.2548, 0.7387, 0.4546], ["O", "4e", 0.259, 0.552, 0.961], ["O", "4e", 0.2604, 0.1498, 0.461], ["O", "4e", 0.4797, 0.1485, 0.1285], ["O", "4e", 0.4919, 0.1533, 0.6204], ["O", "4e", 0.4936, 0.5497, 0.608], ["O", "4e", 0.4957, 0.2431, 0.3832], ["O", "4e", 0.4972, 0.5592, 0.1052]]}}, "measured": ["The calculation began from the structure of COD 1531069 (Alimpiev et al., Journal of Crystal Growth, 2002)."], "notes_on_the_results": {"notes": ["Relaxed BeAl₆O₁₀: space group P2_1/c, 136 atoms in the primitive cell, 8.79 Å³ per atom, 3.68 g/cm³", "Neighbours: Be1 and Be2 have 4 O at 1.57 to 1.71 Å [BeO₄ tetrahedron, angles 97 to 122°]. Al1 and Al12 have 4 O at 1.72 to 1.81 Å [AlO₄ tetrahedron, angles 106 to 117°]. Al2, Al3, Al4, Al8, Al10 and Al11 have 6 O at 1.83 to 2.09 Å [AlO₆ octahedron, uneven bonds, angles 79 to 104°]. Al5, Al6, Al7 and Al9 have 6 O at 1.82 to 2.08 Å [AlO₆ octahedron, uneven bonds, angles 76 to 105°]. O1, O2, O4, O17, O19 and O20 have 4 Al at 1.76 to 2.08 Å. O3 and O18 have 3 Al at 1.72 to 1.85 Å. O5, O8, O9, O10, O11, O12, O13 and O16 have 1 Be at 1.57 to 1.71 Å and 3 Al at 1.85 to 2.09 Å. O6 and O15 have 4 Al at 1.80 to 2.00 Å. O7 and O14 have 3 Al at 1.82 to 1.88 Å. The shortest Be–Al distance is 2.51 Å and Al–Al 2.71 Å.", "Formation energy: −3.350 eV per atom, from hcp Be (space group P6_3/mmc), fcc Al (space group Fm-3m) and O₂ molecules.", "Magnetism: no moments.", "r²SCAN had relaxed the crystal to 8.66 Å³ per atom.", "Band gap (B3LYP): 7.75 eV, direct, at Γ. The valence bands are as high at a point near k = (0.18, 0, 0.36), to within 0.01 eV. On this structure r²SCAN's gap is 6.26 eV, and direct. Here k is in the reciprocal axes of the conventional cell."]}, "run_times": {"this_calculation": ["The learned potential PET-MAD, first guess at the structure, which DFT may not use (136 atoms): 37 s on 4 vCPUs (AMD EPYC).", "r²SCAN single point, 4 runs (136 atoms): from 19 s (4 k-points) to 2.8 min (36 k-points) on 16 vCPUs, summing to 4.8 min.", "r²SCAN relaxation (136 atoms, 8 k-points, 4 steps): 30 s on 16 vCPUs (Intel Xeon).", "B3LYP relaxation (136 atoms, 4 k-points, 5 steps): 6.0 min on 32 vCPUs (Intel Xeon).", "r²SCAN single point with band energies, 2 runs (136 atoms, 8 k-points): 59 s (bands at 22 k-points) and 81 s (bands at 35 k-points) on 16 vCPUs (Intel Xeon).", "B3LYP single point with band energies (136 atoms, 4 k-points, bands at 1 k-point): 2.2 min on 32 vCPUs (Intel Xeon).", "Together these used 6.5 vCPU-hours."]}}